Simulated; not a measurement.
{"formula": "CsTeSe3", "space_group": "P2_1/c", "property": "point defect", "of": {"defect": "N on Se's site", "site": ["Se", "4e", 0.1151, 0.5975, 0.4678]}, "method": {"name": "r²SCAN+rVV10 supercell at one k-point, searched from several starting structures in PBEsol, corrected for its size, and set against HSE06's band edges", "program": "VASP 6.6.1, with our DFT code for the band edges and the permittivity, and pydefect 0.10.1 for the correction", "known_error": "Twenty-four acceptors' levels were 0.26 eV from measured ones on average, and mostly too deep, and localised holes were up to 0.8 eV too deep; formation energies were 0.5 eV off for Schottky and Frenkel pairs, nearly all in halides, and a like calculation of neutral oxygen vacancies was 0.8 eV off."}, "notes": ["N₂ is taken as no richer than at 1000 K and 1 bar, and all else is at 0 K.", "Only the nearest neighbours are listed, so longer bonds may be left out.", "The remaining notes are on the crystal's structure and ground state.", "Without spin–orbit coupling, a narrow gap in r²SCAN+rVV10 of a compound of Sb, Te, Hg or Tl can be too wide as well as too narrow."], "caution": "Some of these results are doubtful; see the notes after them.", "structure": {"cell": {"a": 7.44, "b": 6.756, "c": 13.426, "beta": 95.66}, "sites": [["Cs", "4e", 0.1384, 0.1104, 0.3568], ["Te", "4e", 0.3762, 0.5663, 0.6246], ["Se", "4e", 0.1151, 0.5975, 0.4678], ["Se", "4e", 0.3469, 0.0059, 0.7095], ["Se", "4e", 0.4528, 0.1982, 0.5798]], "relaxed_in": "r²SCAN+rVV10", "starting_structure": "a calculated one from the Materials Project"}, "values": {"host_band_gap_eV": 1.3, "stable_charges": [0, -1], "further_charges_may_be_stable": true, "transition_levels": [{"charges": "0/-1", "above_valence_band_eV": 0.22, "below_conduction_band_eV": 1.08, "kind": "hole localised at the defect"}], "formation_energy_with_fermi_level_at_valence_band_top_eV": {"+1": 3.69, "0": 3.47, "-1": 3.69}, "formation_energy_with_fermi_level_in_mid_gap_eV": 3.04, "growth_for_these_energies": {"favours_the_defect": "most", "chemical_potentials_from_elements_at_0_K_eV": {"N": -1.03, "Se": -0.12}, "in_equilibrium_with": ["N₂ gas at 1000 K and 1 bar", "elemental Te", "solid Cs₂TeSe₄ (structure by analogy)"]}, "unpaired_electrons": {"0": 1, "-1": 0}, "capture_of_a_carrier": {"charge_before": 0, "captures": "electron", "zero_phonon_line_eV": 1.08, "relaxation_energy_eV": 0.5, "mean_phonon_energy_meV": 26, "huang_rhys_factor": 19.5, "classical_barrier_to_nonradiative_capture_eV": 0.17, "emission_peak_if_radiative_eV": 0.58, "emission_width_at_300_K_eV": 0.4}}, "ground_state": {"method": "r²SCAN+rVV10", "program": "our DFT code", "energy_above_hull_meV_per_atom": 0, "magnetic_order": "none"}, "notes_on_the_results": {"notes": ["Charges from +1 to −1 were calculated, in a supercell of 60 atoms whose images lie 10.1 Å apart. There, at one mean-value k-point, away from Γ, VASP relaxed twelve defect structures with PBEsol, and then, with r²SCAN+rVV10, the best at each charge that the defect held. A relaxation stops, often at its first step in the second functional, once it is predicted to gain under 4 meV more in the first or 8 meV in the second, and that gain is counted. One that runs out of steps may have up to 50 meV left. The size correction (after Kumagai and Oba) uses a static permittivity of 8 to 23 by axis. Of three sites it is on the one that is lowest at a charge of −1, by 0.15 and 0.27 eV in PBEsol. Its other charges were started only there, and on another site its levels may differ.", "Aligned by the mean electrostatic potential, HSE06's valence-band top lies 0.18 eV below r²SCAN+rVV10's, and its conduction-band bottom 0.24 eV above r²SCAN+rVV10's, whose gap is 0.89 eV with the supercell's settings. These values leave out spin–orbit coupling, which narrows the ground state's gap by 0.02 eV. Unless it is said below, a deep level stays put while those edges move, so its depth changes by that edge's shift.", "At the level (0/−1) the hole is localised on and around one N (one with 2 Cs, 1 Se and 1 Te neighbours). Its energy is taken from the orbital that it empties, in the distorted cell with that orbital filled, since r²SCAN would spread it out, and moves with the valence-band top from r²SCAN to HSE06. It isn't known whether the defect can turn positive, since no starting structure put a second hole into the first one's distortion.", "At a charge of −1, it has 1 Se at 1.89 Å and 1 Te at 2.01 Å, where Se had 1 Se at 2.39 Å and 1 Te at 2.73 Å, and lies 0.4 Å off the site, and one Te atom has moved 0.7 Å towards the defect's site. At a charge of 0 the defect has the localised hole. 42% of its orbital is on one N, with 31% in all on two Se and 10% on one Te nearby. The N's bond to Se, of 1.89 Å, shortens by 0.06 Å, its bond to Te, of 2.01 Å, lengthens by 0.05 Å, and its 2 bonds to Cs, of 3.25 to 3.68 Å, change by between −0.31 and +0.59 Å. The N moves 0.44 Å relative to those neighbours. Another bond of 2.64 Å, between one Se and one Te, lengthens by 0.17 Å.", "At a charge of +1 it or the atoms near it can rearrange, but the best such structure that was found misses being stable by 0.22 eV where it comes nearest: it has 1 Se at 1.81 Å and 1 Te at 1.95 Å, where Se had 1 Se at 2.39 Å and 1 Te at 2.73 Å, and lies 1.4 Å off the site.", "At a charge of 0 the defect can capture an electron from the conduction-band bottom, which frees 1.08 eV. The atoms then move, by 5.8 amu^½ Å in mass-weighted distance, and give 0.50 eV to phonons, so the emission peaks at 0.58 eV. Of that relaxation, 0.09 eV is the correction for the cell's size, mostly for the ions' polarisation beyond it. The motion and its forces are only those within the cell. By the forces that set off that motion, the phonons' mean energy is 26 meV, and so the Huang–Rhys factor is 20. That makes the band 0.27 eV wide at half its height in the cold, and 0.40 eV at 300 K. The two states' parabolas cross 0.17 eV up, which is the classical barrier to capture without light. Any error in HSE06's gap passes into these energies. Stiff modes rule the phonons' mean energy, so the Huang–Rhys factor is a lower bound. In our tests in GaN, this method's emission peaks were 0.15 to 0.9 eV too low."]}, "run_times": {"this_property": ["Our DFT code, r²SCAN single point (20 atoms, 18 k-points): 13 s on 4 vCPUs (Intel Xeon 6975P-C).", "Our DFT code, r²SCAN single point (20 atoms, 60 k-points): 12 s on 16 vCPUs (AMD EPYC).", "Our DFT code, r²SCAN single point with band energies, 4 runs (20 atoms): from 16 s (18 k-points, bands at 10 k-points) to 97 s (18 k-points, bands at 26 k-points) on 4 vCPUs, summing to 4.0 min.", "Our DFT code, HSE06 single point with band energies (20 atoms, 24 k-points, bands at 3 k-points): 6.1 min on 32 vCPUs (Intel Xeon).", "Our DFT code, r²SCAN DFPT Γ-point phonons, permittivity and Born charges with their ground state (20 atoms, 36 k-points, further k-points of its own for the field's response): 4.0 min on 16 vCPUs (AMD EPYC).", "pydefect, finite-size charge corrections, 37 runs: 2 to 6 s each on 4 vCPUs, summing to 2.2 min.", "Its runs, timed or not, include those on the perfect crystal, and any on an element, but not those behind its hull of competing phases."]}}